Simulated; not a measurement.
{"formula": "Mn5SiB2", "space_group": "I4/mcm", "property": "a calculation that gave no result", "of": {"calculation": "a search for hops in a learned potential", "settings": {"ion": "Mn", "by": "interstitial"}}, "method": {"name": "a search for hops in a learned potential, for the crystal as relaxed in r²SCAN", "program": "UPET 0.3.1, and the DFT code"}, "notes": ["The remaining notes are on the crystal's structure and ground state.", "r²SCAN can give a metal moments that are too large, or that the real one lacks, and can choose the wrong order."], "structure": {"cell": {"a": 5.585, "c": 10.398}, "sites": [["Mn", "4c", 0, 0, 0], ["Mn", "16l", 0.1698, 0.6698, 0.1363], ["Si", "4a", 0, 0, 0.25], ["B", "8h", 0.3816, 0.8816, 0]], "relaxed_in": "r²SCAN", "starting_structure": "a calculated one from the Materials Project"}, "ground_state": {"method": "r²SCAN", "program": "dft", "energy_above_hull_meV_per_atom": 28, "magnetic_order": "ferromagnetic"}, "notes_on_the_results": {"notes": ["No barrier is given for interstitial Mn, since the search in the learned potential failed to reach the saddle of a hop that may decide the barrier. So DFT had no sound path to calculate. The search ran in the learned potential PET-OMat, in a supercell of 64 atoms that repeats every 7.9 Å, with the crystal's lattice held. The interstitial and its saddles were then relaxed again in a cell of 256 atoms (15.3 Å), whose energies are given. The interstitial is at (0.00, 0.50, 0.22), with 4 Mn at 2.05 to 2.22 Å and 2 B at 2.45 Å. Energies are counted from the interstitial's lowest form. The lowest hops are one in which 2 atoms move together, by 2.76 and 1.98 Å, with its saddle at 1.37 eV; one of 4.64 Å along c, at 2.36 eV; one of 3.98 Å, at 3.27 eV. Of 9 candidate hops, 6 were followed to a saddle, and 3 of those proved to be several hops in a row. As the potential relaxes them, without DFT, the hops that it followed to a saddle cross the crystal in the ab plane at 1.37 eV, which is at best an upper limit. That figure doesn't count as a value. As the potential relaxes it, a form of the interstitial has equivalent places 0.6 Å apart, which the search counts as one. No saddle was sought for the step between them, so if the path needs that step, the barrier may be higher. Halfway along, and roughly relaxed by the potential in the smaller cell, one hop whose saddle wasn't reached lies at 0.46 eV. The search broke down there, so that is no result. Its band had its highest image at 28.49 eV when given up, which is no result either. Every barrier, place, length and energy here, but the perfect crystal's, comes from structures that the learned potential relaxed and DFT didn't. Fixed settings of the search for hops, unless a run says otherwise: BFGS relaxes the defect's forms to 0.015 eV/Å or for 150 steps, whichever comes first. Each hop is first relaxed halfway along, in up to 5 of the roomiest ways past the atoms in between. Only hops that may bear on a barrier, and a few more, get a band, by one of those ways. Another way gets one only if its middle lies below that band's top, so a lower way can be missed. A band starts with 5 to 9 images between its ends, and has springs of 1 eV/Å² and the improved tangent. FIRE moves it to 0.3 eV/Å or for 25 steps, and then, with its top image climbing and looser limits for the others, to 0.04 eV/Å or for 80 steps. A band that passes a resting place is split there. A top image that hasn't settled is then moved on its own, by BFGS. A hop is given up if its ends relax to other places, if over 0.12 eV/Å is left on its top image, or if an atom jumps over 2.2 Å between images. In a larger cell BFGS relaxes each form and saddle to 0.01 eV/Å or for 110 steps, with a saddle kept from moving along its band. Any band still running 120 minutes into the search is stopped, and so is any relaxation at 180 minutes. Within one search, any second potential only recalculates the energies, with no atom moved, and its figures aren't given here."]}, "run_times": {"this_calculation": ["The learned potential PET-OMat, relaxations and nudged elastic bands for an interstitial's hops, then single points of the smaller cell in MACE-MPA-0 (65 atoms, at least 6 paths, minima and saddles relaxed again with 257 atoms): 16 min on 16 vCPUs (Intel Xeon)."]}}